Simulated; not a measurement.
{"formula": "CaNi2(P2O7)2", "space_group": "P1", "property": "refractive index and optical absorption", "method": {"name": "r²SCAN+U by independent particles, moved to HSE06's gap, without excitons, local fields, phonons or spin–orbit coupling", "program": "dft", "known_error": "We have no test on magnets, and in our tests on 54 other crystals with direct gaps over 1.2 eV, it missed the refractive index measured below the gap by 3% on average."}, "notes": ["HSE06 can hold up moments and open a false gap in a compound that is really a metal, as many with one d electron or a mixed valence are.", "The onsets share the error of HSE06's gap. In our tests on 44 magnetic insulators of 3d metals, HSE06 missed the measured gap, mostly an edge of absorption, by 0.7 eV on average, and was usually too wide.", "The remaining notes are on the crystal's structure and ground state.", "In our tests on oxides, the gap in r²SCAN with a U missed measured ones by 0.5 eV on average, and was about as often too wide as too narrow.", "r²SCAN+U can choose the wrong magnetic order, or give one to a crystal that really has none."], "caution": "Some of these results are doubtful; see the notes after them.", "values": {"refractive_index_at_long_wavelengths": 2.29, "electronic_permittivity": 5.26, "refractive_index_at_589_nm": 1.58, "refractive_index_at_589_nm_by_polarisation": {"at 36° from b": 1.16, "at 34° from a": 1.77, "at 42° from c": 1.99}, "birefringence_at_long_wavelengths": 1.13, "birefringence_at_589_nm": 0.827, "abbe_number": null, "onset_of_direct_absorption_at_1_per_μm_eV": 1.12, "onset_above_band_gap_eV": 0.01, "onset_of_direct_absorption_at_10_per_μm_eV": 1.14, "direct_absorption_at_589_nm_per_μm": 14, "efficiency_of_an_ideal_solar_cell_0.5_μm_thick_by_direct_absorption_percent": 32.9}, "structure": {"cell": {"a": 6.425, "b": 6.437, "c": 6.544, "alpha": 67.09, "beta": 84.11, "gamma": 88.51}, "sites": [["Ca", "1a", -0.0119, -0.0012, -0.0087], ["Ni", "1a", 0.452, 0.971, 0.6439], ["Ni", "1a", 0.7405, 0.5503, 0.8487], ["P", "1a", 0.2318, 0.5103, 0.9634], ["P", "1a", 0.474, 0.0913, 0.1132], ["P", "1a", 0.7164, 0.4312, 0.3804], ["P", "1a", 0.9575, 0.0028, 0.5176], ["O", "1a", 0.002, 0.8919, 0.3572], ["O", "1a", 0.0542, 0.4479, 0.8618], ["O", "1a", 0.1385, 0.0213, 0.6416], ["O", "1a", 0.1497, 0.6483, 0.097], ["O", "1a", 0.3148, 0.2811, 0.1354], ["O", "1a", 0.3778, 0.0001, 0.9594], ["O", "1a", 0.4234, 0.6307, 0.8067], ["O", "1a", 0.49, 0.93, 0.3478], ["O", "1a", 0.511, 0.3007, 0.4856], ["O", "1a", 0.681, 0.2121, 0.9964], ["O", "1a", 0.7174, 0.6003, 0.1445], ["O", "1a", 0.7603, 0.5254, 0.5518], ["O", "1a", 0.7707, 0.9002, 0.6986], ["O", "1a", 0.8928, 0.2568, 0.372]], "relaxed_in": "r²SCAN+U (U = 2.4 eV on Ni)", "starting_structure": "a calculated one from the Alexandria database"}, "ground_state": {"method": "r²SCAN+U", "program": "dft", "energy_above_hull_meV_per_atom": 109, "magnetic_order": "antiferromagnetic"}, "notes_on_the_results": {"notes": ["Every transition is moved up by 0.70 eV, which makes the least direct gap 1.12 eV, as in HSE06. That is also its band gap, to within 0.02 eV.", "The transition across r²SCAN+U's least direct gap is weak: its Kane energy 2|p|²/m is 0.04 eV, as a mean over polarisations. No transition at that point up to 3.0 eV higher has a mean Kane energy of 1 eV. But absorption is strong just above that gap, so the transition across the least direct gap doesn't describe the edge.", "Some polarisation reaches 1 per μm at 1.12 eV, and at 1.26 eV all of them do, a spread of 0.14 eV. The first polarisation lies at 36° from b and the last at 46° from a, 88° apart.", "Up to 8 eV, the mean ε₂, smoothed, has peaks of 7.3 at 1.3 eV and 0.72 at 6.2 eV.", "Light of 589 nm lies above the direct gap, so the index there is the real part of a complex one, which we haven't tested and which can change fast with the wavelength. The mean index rises by 0.1870 from 656 to 486 nm, for an Abbe number of 3.2, which doesn't count, since the crystal absorbs at or near those wavelengths.", "Sunlight (AM1.5G) offers 44.0 mA/cm² above the band gap of 1.11 eV, of which a film 500 nm thick on a mirror, with no reflection at its front, absorbs 43.7. With only the radiative loss of a perfect absorber with that gap, a film's efficiency would be 32.9%. That is as uncertain as the absorption near the edge.", "The shift exceeds the gap that it corrects, so the strength of the absorption near the edge is uncertain. Where that absorption is strong, the index is uncertain too, even at long wavelengths. In a magnet one shift for all transitions is crude, and those within an ion's own shell, which colour many such crystals, are missing."]}, "run_times": {"this_property": ["HSE06 single point with band energies (42 atoms, 18 k-points, bands at 7 k-points, spin-polarised): 4.2 min on 16 vCPUs (AMD EPYC).", "r²SCAN+U single point with independent-particle optics, 2 runs (42 atoms, 90 k-points, spin-polarised): 3.5 min (1 k-point for the optics, 78 empty bands) and 1.9 h (143 empty bands) on 16 vCPUs (AMD EPYC).", "Together these used 32 vCPU-hours."]}}